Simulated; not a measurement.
{"title": "F₂ breaking the Ge–Ge dimer bond of (*Ge)₂(*GeBr)GeBr, on Ge(100)-(2×1), with one Br on each dimer atom", "sort": "cleavage of a dimer bond", "process": "chemical etching, by neutral molecules or atoms in a vacuum, with no ions, light or solvent", "equation": "(*Ge)₂(*GeBr)GeBr + F₂(g) → (*Ge)₂GeBrF + *GeBrF", "notation": "A star marks an atom that is bound to the rest of the solid, a dot a dangling bond, and (g) one molecule or atom in the gas.", "surface": "Ge(100)-(2×1), with one Br on each dimer atom. It was made from the H-ended face, with Br in place of each H.", "molecules": ["F₂, fluorine"], "series": [{"series": "A molecule breaks one of a surface atom's bonds (the proton's relay: none; the surface: Ge(100)-(2×1), with one Br on each dimer atom; the site: 1; the bond: to *GeBr (a dimer bond); the atom's end groups: Br; the atom's bonds to the solid: 3)", "what_changes": "the etchant", "here": "F₂"}, {"series": "A molecule breaks one of a surface atom's bonds (the etchant: F₂; the proton's relay: none; the atom's end groups: Br; the atom's bonds to the solid: 3; the kind of bond: one to the solid)", "what_changes": "the surface and its site", "here": "Ge(100)-(2×1), with one Br on each dimer atom; site 1; (*Ge)₂(*GeBr)GeBr; bond to *GeBr (a dimer bond)"}, {"series": "A molecule breaks one of a surface atom's bonds (the etchant: F₂; the proton's relay: none; the surface: Ge(100)-(2×1), with one Br on each dimer atom; the site: 1; the atom's end groups at first: Br; the kind of bond: one to the solid; the earlier steps' gas: Br₂)", "what_changes": "the number of earlier steps on that atom", "here": "0, (*Ge)₂(*GeBr)GeBr, bond to *GeBr (a dimer bond)"}], "method": {"slab": "The slab was cut from the bulk crystal, with 7 atomic layers and an H-capped back. The lowest 2 layers and their H are held. For this record DFT relaxed all but the 32 held atoms of the slab's 80 (Ge₅₆H₁₆Br₈), in a periodic cell of 11.31 by 11.31 Å at 90° (1.28 nm²) that is 27.5 Å high. The cell's sides and the held atoms' places were set beforehand, with our DFT code, another plane-wave PAW code.", "dft": "Plane-wave PAW DFT in VASP 6.6.1, with a cutoff of 500 eV, a 2×2 mesh of k-points shifted from Γ by 0.5 and 0.5 of a step, Gaussian smearing of 0.01 eV and a dipole correction. Each gas is one molecule in a box, at the same cutoff. The PAW datasets are VASP's Br_GW, F_GW_new, Ge_GW, Ge_d and H_GW, whose projectors are applied in real space on slabs. Of an element's two, the one with the d shell as valence is for its atoms in the bonds that the search named, those that leave, those bound to N, O or F before the step, and a gas's. Structures were converged on r²SCAN+rVV10's own forces, to 0.045 eV/Å unless a doubt says otherwise, by our optimiser, in which a learned potential only chooses the next point. Each energy is then a single point from a fresh start, with its total moment held at a whole number. Where a closed shell on a slab had orbitals that polarise easily, or a narrow gap, a start with opposed moments was tried too, and a triplet if that won, if the gap was narrow or, in r²SCAN+rVV10, if one atom had filled and empty levels close together. A molecule with a small gap was tried at other total moments. Other methods began from r²SCAN+rVV10's moments, and on a slab kept an open shell's total. The lowest state is given, and that search can miss a lower one. The values in HSE06-D3(BJ), rev-vdW-DF2 and RPBE are such single points on r²SCAN+rVV10's structures, and not those methods' own minima or saddles. RPBE has no dispersion term, so can put a state that dispersion binds, as it does a large adsorbed molecule, far too high. Short launches in RPBE start each run, seed its spins, and print the charges of r²SCAN+rVV10's orbitals, which they then hold still. Their energies and forces, of which VASP can warn, aren't used. HSE06's exact exchange is on VASP's coarser grid (PRECFOCK = Fast), which by an estimate puts about 1% of such cases off by 0.02 to 0.05 eV, or over 10% of a small value.", "search": "Paths were searched with the potential PET-MAD (PET-MAD-S 1.6, learned from r²SCAN without spin), with D3(BJ) added. From 1 choice of reacting atoms it relaxed 112 poses with the bonds half made, tried to climb from 16 of them to saddles, and drove the bonds from 10 other starts, and found 4 paths, repeats included. One of the lowest paths was then tried in DFT. A path, or another reaction altogether, may exist. Beside those counts, a second search from 40 new starts, with another learned potential, offered DFT no further path. Paths that begin after some other reaction were refused. That was so for 1 of the first search's tries, so another reaction may come first. Products with no other broken bond were also sought from every side of the bond. A further try sought open lines along which to lead the etchant to the bond, but none looked promising in PET-MAD, so DFT followed none.", "zero_point_terms": "They are harmonic, from the vibrations of 10 atoms at and around the reacting bonds, with all the others held. DFT's are from central differences of 0.03 Å, which soften the turning of an X–H, so that a free H₂'s or HF's reads up to about 200i cm⁻¹. "}, "known_errors": ["Where 17 saddles from the same search were set against experiments, mostly for small molecules on silicon and metals, r²SCAN+rVV10's energy from the gas was off by 0.38 eV on average (70% of their mean size), and too low in 16. Against seven measured activation energies of eliminations from silanes, halodisilanes and germanes in the gas, r²SCAN+rVV10 with zero-point terms was off by 0.18 eV on average (8%), and missed our mark on the changes between like reactions (0.28 eV off, or about 100% of their mean size). On those molecules ωB97M-V (7%) and CCSD(T) (5%) met our marks. The highest step of one atom's removal didn't predict the measured activation energies of eight whole etches of Si and SiO₂, and missed our mark. Three of those, all by halogens or their atoms, had a stage for which no path to a stable product was found, and the other five were off by 0.8 eV on average (about 80%). These checks, and any counts of repeated searches, are from calculations in our DFT code, another code. The quickest 26 of 28 steps that were searched afresh in both codes had the same sort of outcome, though in one a search found only a part of the path. Their r²SCAN+rVV10 barriers and other energies differed by a mean 0.018 eV (under 2%), and by at most 0.05 eV but for two reaction energies (0.13 and 0.28 eV), whose searches probably found different products. The other 2 weren't compared.", "In a random 44 steps with a whole barrier, a harder search from another seed moved that by a mean 0.04 eV (3%), and lowered no highest saddle by over 0.05 eV, but in two it found only a barrier 0.3 or 0.5 eV (5 or 48%) higher. Of eight with a partial or stray path, it lowered one by 1.05 eV (75% of those barriers' mean). Of 11 with no barrier, it gave a saddle in one. ", "Energies are electronic ones, extrapolated to no smearing, with no zero-point, thermal or entropy terms and no spin–orbit coupling. They hold for this slab and coverage, and the slab's size wasn't varied for this case."], "doubts": ["In this step both of the molecule's halves form new bonds. A step in which one atom is taken and the rest escapes as a radical wasn't searched, and may be easier."], "reacting_bonds": {"mechanism_searched": "The reacting Ge atom gains F, and the Ge atom from which it parts gains F.", "where_the_product's_search_began": "directly", "bonds_to_form": ["Ge49–F81", "Ge52–F82"], "bonds_to_break": ["F81–F82", "Ge49–Ge52"]}, "outcome": "No path for this step was found, so the barrier is unknown. The search ended thus: “The etchant had already reacted where the path began.” The product is the lowest that a separate search with the potential found, relaxed by DFT. That was the first search's, and a lower one was then found.", "values": [{"quantity": "barrier", "definition": "No path was found.", "eV": null}, {"quantity": "adsorption energy", "definition": "The energy of the adsorbed complex less that of the reactants apart. It's negative where the gas binds, before it reacts. Only places near the reacting sites were searched.", "eV": {"r²SCAN+rVV10": -0.19, "HSE06-D3(BJ)": 0.06, "rev-vdW-DF2": -0.27, "RPBE": -0.01}, "agreement": "The slab's 3 methods with dispersion disagree on the sign, and span 0.33 eV, or 174% of r²SCAN+rVV10's value.", "zero_point_term_to_add_eV": {"r²SCAN+rVV10": 0.0}}, {"quantity": "reaction energy", "definition": "The energy of the surface after the step less that of the reactants apart. It's negative where the step releases energy.", "eV": {"r²SCAN+rVV10": -5.6, "HSE06-D3(BJ)": -5.31, "rev-vdW-DF2": -5.3, "RPBE": -4.28}, "agreement": "The slab's 3 methods with dispersion agree on the sign, and span 0.30 eV, or 5% of r²SCAN+rVV10's value. RPBE, without dispersion, has the same sign as r²SCAN+rVV10.", "zero_point_term_to_add_eV": {"r²SCAN+rVV10": 0.05}}, {"quantity": "reaction energy to the lowest product found", "definition": "The same equation's energy, to the lowest product of a separate search over sites and conformers, which a learned potential proposed and DFT relaxed. No path to that product was calculated. This case's series take this value. Its route or site: directly. In it Ge49 is bonded to F81, Br73, Ge42 and Ge41; Ge52 is bonded to F82, Br76, F81, Ge44 and Ge45; F81 is bonded to Ge49 and Ge52; F82 is bonded to Ge52.", "eV": {"r²SCAN+rVV10": -6.35, "HSE06-D3(BJ)": -6.06, "rev-vdW-DF2": -5.96, "RPBE": -5.13}, "agreement": "The slab's 3 methods with dispersion agree on the sign, and span 0.39 eV, or 6% of r²SCAN+rVV10's value. RPBE, without dispersion, has the same sign as r²SCAN+rVV10."}], "states": {"about": "All of these are r²SCAN+rVV10's, unless a key names another method. An atom's number is its place in the cell, and a bonded neighbour is any atom within about 1.3 times the sum of the covalent radii, which at a saddle can be a mere contact. Energies count from the surface before the step, with any arriving gas far away. A slab's gap and edges are those of the whole thin slab at its k-points, surface states and underside included, so they aren't the material's own. Those points omit Γ, so they can overstate even the slab's gap, and serve only to compare states. Where a molecule has no bound empty level, its LUMO is a state of its box. The dipole is the whole cell's, and is positive where its positive end is on top. Bader's charges are left out where their basins were doubtful, and on a slab with covalent bonds between like atoms, where their signs can mislead. Hirshfeld's are on another scale, and are usually several times smaller. ", "in_order": [{"state": "the surface before the step", "is": "a minimum", "lengths_Å": {"Ge49–Ge52": 2.52}, "bonded_neighbours_Å": {"Ge49": "Br73 2.30, Ge42 2.45, Ge41 2.45, Ge52 2.52", "Ge52": "Br76 2.30, Ge44 2.45, Ge45 2.45, Ge49 2.52"}, "hirshfeld_charges_e": {"Ge49": 0.09, "Ge52": 0.09}, "gap_eV": {"r²SCAN+rVV10": 1.26, "HSE06-D3(BJ)": 1.64}, "band_edges_from_the_vacuum_eV": {"r²SCAN+rVV10": {"highest_filled": -6.04, "lowest_empty": -4.78}, "HSE06-D3(BJ)": {"highest_filled": -6.29, "lowest_empty": -4.66}}, "dipole_e_Å": -0.91}, {"state": "the arriving gas", "is": "a molecule of F₂", "lengths_Å": {"F81–F82": 1.4}, "bonded_neighbours_Å": {"F81": "F82 1.40", "F82": "F81 1.40"}, "hirshfeld_charges_e": {"F81": 0.0, "F82": 0.0}, "homo_lumo_gap_eV": {"r²SCAN+rVV10": 4.66, "HSE06-D3(BJ)": 7.13}}, {"state": "the adsorbed complex", "is": "a minimum off the path, the lowest that was found with the gas whole, which may lie at another site", "energy_eV": -0.19, "lengths_Å": {"F81–F82": 1.48, "F81–Br74": 2.54, "F81–Br77": 3.33}, "bonded_neighbours_Å": {"Br74": "Ge50 2.33", "Br77": "Ge53 2.30", "F81": "F82 1.48", "F82": "F81 1.48"}, "hirshfeld_charges_e": {"Br74": -0.02, "Br77": -0.07, "F81": -0.05, "F82": -0.07}, "gap_eV": {"r²SCAN+rVV10": 1.01, "HSE06-D3(BJ)": 1.63}, "dipole_e_Å": -1.09}, {"state": "the surface after the step", "is": "a minimum", "energy_eV": -5.6, "lengths_Å": {"Ge49–F81": 1.75, "Ge52–F82": 1.83, "F81–F82": 2.46, "Ge49–Ge52": 3.94}, "bonded_neighbours_Å": {"Ge49": "F81 1.75, F82 2.22, Br73 2.32, Ge42 2.45, Ge41 2.45", "Ge52": "F82 1.83, Br76 2.28, Ge45 2.46, Ge44 2.46", "F81": "Ge49 1.75", "F82": "Ge52 1.83, Ge49 2.22"}, "hirshfeld_charges_e": {"Ge49": 0.25, "Ge52": 0.24, "F81": -0.24, "F82": -0.18}, "gap_eV": {"r²SCAN+rVV10": 1.25, "HSE06-D3(BJ)": 1.62}, "band_edges_from_the_vacuum_eV": {"r²SCAN+rVV10": {"highest_filled": -6.09, "lowest_empty": -4.84}, "HSE06-D3(BJ)": {"highest_filled": -6.34, "lowest_empty": -4.72}}, "dipole_e_Å": -0.95, "other_bonds_since_the_reactants": "Ge49–F82 formed"}]}, "structures": {"about": "Positions in Å of the reacting groups and the atoms that hold them, with the vacuum along +z. The minima and saddles are r²SCAN+rVV10's. The slab is periodic in its plane, so two bonded atoms may be printed a cell apart.", "the surface before the step": "Ge41 4.31 4.18 14.03; Ge42 7.13 7.01 14.03; Ge44 7.01 1.48 14.03; Ge45 9.84 4.30 14.03; Ge49 6.18 5.13 15.29; Ge52 7.97 3.35 15.29; Br73 5.65 5.67 17.47; Br76 8.52 2.80 17.46", "the surface after the step": "Ge41 4.27 4.20 14.07; Ge42 7.12 7.04 14.06; Ge44 7.02 1.31 14.02; Ge45 10.00 4.29 14.02; Ge49 5.65 5.67 15.46; Ge52 8.43 2.89 15.28; Br73 4.21 7.14 16.54; Br76 8.39 2.93 17.55; F81 6.25 5.06 16.98; F82 7.17 4.15 14.88"}, "run_times": ["search for the step's paths with the learned potential PET-MAD and D3(BJ), 2 runs (82 atoms): 2,112 to 2,779 s each on 16 vCPUs (AMD EPYC).", "starts for a second search with the learned potential PET-MAD and D3(BJ), 2 runs (82 atoms): 284 to 303 s each on 8 vCPUs (AMD EPYC, Intel Xeon).", "searches for saddles and their ends with a learned potential, and not DFT, 2 runs (82 atoms): 35 to 123 s each on one shared H100.", "search for the lowest product with the learned potential PET-MAD and D3(BJ) (82 atoms): 291 s on 16 vCPUs (AMD EPYC).", "single points of a molecule or a capped cluster in HSE06-D3(BJ), ωB97M-V, r²SCAN+rVV10, in a triple-zeta basis, in PySCF, 3 runs (23 to 25 atoms): 404 to 498 s each on 32 vCPUs (AMD EPYC, Intel Xeon).", "single points of a molecule or a capped cluster in HSE06-D3(BJ), ωB97M-V, r²SCAN+rVV10, in a triple-zeta basis, in PySCF (2 atoms): 13 s on 8 vCPUs (AMD EPYC).", "search for open lines to the bond with the learned potential PET-MAD and D3(BJ) (82 atoms): 370 s on 16 vCPUs (AMD EPYC).", "search for an intact product with the learned potential PET-MAD and D3(BJ) (82 atoms): 260 s on 16 vCPUs (Intel Xeon)."]}